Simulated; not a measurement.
{"formula": "In(NH3)(NH2)F2", "space_group": "P2_1/c", "property": "Seebeck coefficient against doping and temperature", "of": {"carriers": "electrons"}, "method": {"name": "Boltzmann equation at a constant relaxation time, on r²SCAN's bands with spin–orbit coupling and without rVV10", "program": "The DFT code and BoltzTraP2 26.3.1", "known_error": "In our only tests with gaps over 1 eV in r²SCAN, on three oxides and TiCoSb, whose gaps reach 2.2 eV, it fell short of all 14 measured coefficients, typically by a third. Our checks add no k-points between the lines that a note describes, so a value can occasionally be off by several times what they show, above all where many bands cross near an edge, as in a supercell."}, "notes": ["Each mass is that of one parabolic band with as many electrons and the same conductivity or Seebeck coefficient.", "The values without an axis are for grains of all orientations side by side. In so low a symmetry the axes are the conductivity's principal ones, which are found anew at each doping and temperature.", "While one sign of carrier conducts, the coefficient depends on how the relaxation time changes with energy, and not on its length. The second set of values has scattering in proportion to the density of states, which in doped crystals missed measurements by more, nearly always falling short, and sometimes had the wrong sign.", "The highest power factor is sought among the dopings of 10¹⁷ to 10²¹ per cm³ that give the coefficient the carriers' own sign, and leave the Fermi level within 0.5 eV of the gap.", "Doping only moves the Fermi level in the static crystal's bands, which is crude at 10²¹ per cm³. Phonon drag and polarons are left out, and whether the crystal can be so doped or so heated isn't calculated.", "The remaining notes are on the crystal's structure and ground state.", "The gap in r²SCAN+rVV10 is typically 20 to 30% too narrow, by our tests."], "structure": {"cell": {"a": 7.685, "b": 5.384, "c": 10.854, "beta": 128.69}, "sites": [["In", "4e", 0.2159, 0.0711, 0.3556], ["N", "4e", 0.0192, 0.1413, 0.858], ["N", "4e", 0.3587, 0.1737, 0.7765], ["H", "4e", 0.0604, 0.7175, 0.6029], ["H", "4e", 0.1219, 0.0071, 0.9385], ["H", "4e", 0.2662, 0.1343, 0.6594], ["H", "4e", 0.3954, 0.006, 0.8325], ["H", "4e", 0.4917, 0.754, 0.1843], ["F", "4e", 0.1848, 0.6546, 0.0005], ["F", "4e", 0.4753, 0.6916, 0.9145]], "relaxed_in": "r²SCAN+rVV10", "starting_structure": "a calculated one from the Materials Project"}, "values": {"net_doping_per_cm3": [1e+18, 1e+19, 1e+20, 1e+21], "seebeck_coefficient_microvolt_per_K": {"300 K": [-390, -200, -62, null], "600 K": [-480, -285, -114, null], "900 K": [-533, -337, -155, null]}, "seebeck_coefficient_with_scattering_by_density_of_states_microvolt_per_K": {"300 K": [-345, -160, -39, null], "600 K": [-433, -239, -79, null], "900 K": [-484, -289, -113, null]}, "seebeck_coefficient_by_axis_microvolt_per_K": {"best conducting": {"300 K": [null, -200, -62, null], "600 K": [-480, -285, -114, null], "900 K": [-534, -337, -156, null]}, "second": {"300 K": [-390, -200, -62, null], "600 K": [-480, -284, -114, null], "900 K": [-533, -336, -155, null]}, "third": {"300 K": [-390, -200, -62, null], "600 K": [-480, -284, -114, null], "900 K": [-533, -336, -155, null]}}, "conductivity_over_relaxation_time_1e18_per_ohm_m_s": {"300 K": [0.062, 0.62, 5.9, null], "600 K": [0.061, 0.6, 5.9, null], "900 K": [0.059, 0.59, 5.7, null]}, "conductivity_over_relaxation_time_by_axis_1e18_per_ohm_m_s": {"best conducting": {"300 K": [null, 0.63, 6.1, null], "600 K": [0.062, 0.62, 6.0, null], "900 K": [0.061, 0.61, 5.9, null]}, "second": {"300 K": [0.064, 0.63, 6.0, null], "600 K": [0.062, 0.62, 6.0, null], "900 K": [0.06, 0.6, 5.8, null]}, "third": {"300 K": [0.06, 0.59, 5.7, null], "600 K": [0.058, 0.58, 5.6, null], "900 K": [0.057, 0.56, 5.5, null]}}, "fermi_level_above_the_conduction_band_bottom_eV": {"300 K": [-0.05, 0.02, 0.17, null], "600 K": [-0.16, -0.03, 0.16, null], "900 K": [-0.29, -0.1, 0.13, null]}, "conductivity_mass_in_electron_masses": {"300 K": [0.45, 0.45, 0.47, null], "600 K": [0.46, 0.47, 0.48, null], "900 K": [0.48, 0.48, 0.49, null]}, "seebeck_mass_in_electron_masses": {"300 K": [0.45, 0.45, 0.45, null], "600 K": [0.45, 0.45, 0.46, null], "900 K": [0.45, 0.45, 0.46, null]}, "highest_power_factor_over_relaxation_time_1e10_W_per_m_K2_s": {"300 K": 2.8, "600 K": 7.7, "900 K": 14}, "doping_at_that_power_factor_per_cm3": {"300 K": 3e+19, "600 K": 7e+19, "900 K": 1e+20}, "seebeck_coefficient_at_that_power_factor_microvolt_per_K": {"300 K": -132, "600 K": -133, "900 K": -134}, "gap_of_these_bands_eV": 4.26}, "ground_state": {"method": "r²SCAN+rVV10", "program": "dft", "energy_above_hull_meV_per_atom": 0, "magnetic_order": "none"}, "notes_on_the_results": {"notes": ["The bands have a gap of 4.26 eV, against a gap of 4.26 eV without spin–orbit coupling.", "Within 0.3 eV of their bottom, the conduction bands have minima at Γ (one valley).", "The sums count the calculated bands' states within 1.2 eV of the band edges, with BoltzTraP2's limit on the Fermi function's argument (fd._FD_XMAX) set to 60. For the second set, our script finds the mean squared velocity at each energy in bins of 0.005 meV, on up to eight randomly shifted k-meshes.", "BoltzTraP2 interpolated the bands from 509 k-points that symmetry leaves distinct, and misses further points near the edges by about 1 meV. The crystal's lattice planes lie up to 8.5 Å apart, so each k-point near a band edge was put on a line of 12 across the zone, at right angles to those planes. As a check, the sums were repeated with lines of half as many, and with a Fourier series that is smoother from one line to the next, each time with other random shifts. That changes the given tables of Seebeck coefficients and conductivities by 5% or less, with a coefficient's size taken as at least 86 μV/K and at most 500. Any that it changes by over 5%, or doesn't give, is null, as is an axis's coefficient wherever its conductivity is. So is any mass or power factor that rests on one, or itself changes by over 10%, or whose best doping isn't settled.", "A Seebeck coefficient is also null where the Fermi level would lie over 0.5 eV beyond the gap, which wasn't calculated."]}, "run_times": {"this_property": ["r²SCAN single point (40 atoms, 32 k-points): 19 s on 4 vCPUs (AMD EPYC).", "r²SCAN single point (40 atoms, 120 k-points): 7 s on 16 vCPUs (AMD EPYC).", "r²SCAN single point with band energies, 2 runs (40 atoms, 32 k-points): 7 s (bands at 5 k-points) and 16 s (bands at 84 k-points) on 16 vCPUs (AMD EPYC).", "r²SCAN+SOC single point with band energies, 3 runs (40 atoms, 32 k-points): from 30 s (bands at 39 k-points) to 64 s (bands at 121 k-points) on 16 vCPUs (AMD EPYC), summing to 2.1 min.", "r²SCAN+SOC single point with band energies, 2 runs (40 atoms, 32 k-points): 95 s (bands at 170 k-points) and 3.5 min (bands at 169 k-points) on 16 vCPUs (Intel Xeon).", "BoltzTraP2, band interpolation and Boltzmann transport, 3 runs (40 atoms, 8 bands): from 9 s (335 irreducible k-points) to 10 s (509 irreducible k-points) on 4 vCPUs (AMD EPYC), summing to 29 s.", "BoltzTraP2, band interpolation and search for valleys (40 atoms, 8 bands, 176 irreducible k-points): 3 s on 4 vCPUs (AMD EPYC).", "Together these used 2.1 vCPU-hours."]}}